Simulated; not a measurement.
{"formula": "SrFe2Al10", "space_group": "Cmcm", "property": "magnetic ground state among collinear orders", "method": {"name": "r²SCAN", "program": "dft", "known_error": "On metals of V to Ni other than oxides and halides in our tests, it told rightly whether a magnet has a net moment or is an antiferromagnet in 82 of 96, made strong magnets' net moments 14% too large on average, and gave moments to 13 of 22 that have no magnetic order. Its competing phases and elements may have used any of our builds. Put on one zero, their energies agreed within 0.13 meV per atom in nine of ten, but about one magnetic run in fifty ended in another state."}, "notes": ["The moments are spins alone, and a site's is that within a sphere whose radius is about 0.4 of its atom's shortest bond.", "r²SCAN puts the magnetic metals Cr, Fe and Co too low in energy beside many of their compounds, so one that has been made can seem unstable, most of all where that element is among its competing phases.", "Plain r²SCAN's moments in the antiferromagnetic metals that we tested were about right where the measured ones are large, but 1 to 2 μB too high where those are about 2 μB or less. Plain r²SCAN also gives moments, small or large, to many metals that have no magnetic order."], "caution": "Some of these results are doubtful; see the notes after them.", "values": {"magnetic_order": "antiferromagnetic", "kind_of_order_is_decided_in_this_method": true, "net_moment_μB_per_formula_unit": 0.0, "site_moments_μB": {"Fe": [1.6, -1.6]}, "list_of_orders": [{"order": "the ground state's order (spins opposed in none of the Fe–Fe pairs at 4.49 Å, all at 4.54 Å and none at 5.11 Å)", "energy_meV_per_magnetic_atom": -6.8}, {"order": "spins opposed in none of the Fe–Fe pairs at 4.49 Å, half at 4.54 Å and none at 5.11 Å", "energy_meV_per_magnetic_atom": -3.0}, {"order": "parallel spins (1.3 μB on Fe)", "energy_meV_per_magnetic_atom": 0}, {"order": "spins opposed in half of the Fe–Fe pairs at 4.49 Å, half at 4.54 Å and none at 5.11 Å", "energy_meV_per_magnetic_atom": 4.4}, {"order": "spins opposed in all of the Fe–Fe pairs at 4.49 Å, all at 4.54 Å and none at 5.11 Å", "energy_meV_per_magnetic_atom": 10.0}]}, "structure": {"cell": {"a": 9.022, "b": 10.223, "c": 9.099}, "sites": [["Sr", "4c", 0, 0.1179, 0.25], ["Fe", "8d", 0.25, 0.25, 0], ["Al", "8e", 0.2319, 0, 0], ["Al", "8f", 0, 0.1699, 0.6], ["Al", "8f", 0, 0.3794, 0.0561], ["Al", "8g", 0.1489, 0.6236, 0.25], ["Al", "8g", 0.2321, 0.3588, 0.25]], "relaxed_in": "r²SCAN", "starting_structure": "a calculated one from the Alexandria database"}, "ground_state": {"method": "r²SCAN", "program": "dft", "energy_above_hull_meV_per_atom": 33}, "notes_on_the_results": {"notes": ["By their coarse meshes of k-points, the list's energies can be several meV off.", "Spins are parallel out to 4.51 Å, and opposed in all of the Fe–Fe pairs at 4.55 Å and in none at 5.11 Å. The spins form alternating (001) layers, 4.5 Å apart.", "This is the lowest state found from 20 collinear starts. The list's distances and energies, per Fe, are from rougher runs with fewer k-points, on the structure relaxed from parallel spins. With the two compared states relaxed and with the full k-points, this state lies 6.8 meV per Fe below parallel spins. The list leaves out further states, from +13.9 up."]}}